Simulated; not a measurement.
{"material": "amorphous SiO₂/largely crystalline HfO₂ with an oxide layer of 50% Cs and 50% Te", "family": "dipole layers between amorphous silica and largely crystalline hafnia", "design": {"dopant": "Te", "codopant": "Cs", "share": 50}, "added_cations_1e14_per_cm2": {"Cs": 3.63, "Te": 3.63}, "method": "Learned potentials made this structure. NEP89 quenched the two films, and PET-MAD relaxed them, and then, with every mass set to 25 u, melted the middle of the stack at 5000 K, held it at 3200 K for 4.5 ps, cooled it to 1400 K in 9 ps and then to 100 K, and relaxed it. r²SCAN at 500 eV (PAW, Γ point, dipole correction) then relaxed it for up to 12 steps, towards 0.12 eV/Å. Atoms tagged 0 stayed where the potentials put them, and those tagged 2 moved as one body. The undoped stacks' and crystalline oxides' values were calculated beforehand in the DFT code, with the same PAW files. A threshold shift is the vacuum step of a blank, which is the same stack with a layer of HfO₂, less this stack's.", "check_against_measurements": "This method missed its check: for six elements, differences between mean shifts were 0.32 V off, where 0.25 was allowed and predicting no change gives 0.44. That supports a large change's direction, and not its size. The other quantities are unchecked. No measured shift was compared for Cs. No measured shift was compared for Te.", "limits": "There is no silicon channel, gate metal or fixed charge, and the layer was put at the interface by hand. The potentials have no explicit long-range electrostatics. PET-MAD's energies favour large dipoles more than r²SCAN's do, so it probably exaggerates differences between layers. The slab's free faces can set its gap. The melt's height is fixed by an assumed volume for each oxide, which the added thickness mostly repeats.", "note": "This is one small glass. Its step scatters from glass to glass by 0.6 to 1.2 V, depending on the layer, so only the mean of many is a prediction. A state's shares are as the DFT code divides it among the atoms, and another division would give other shares.", "zero_of_the_shifts": "The blank only adds HfO₂ to HfO₂, which should shift nothing, yet its vacuum step lies 0.26 ± 0.05 V from that of the stack with no layer, for an unknown cause. So the zero of these shifts is unsure by about that much, and those from the blank were mostly more negative than the measured ones.", "threshold_shift_of_all_cells_V": {"mean": -1.445, "standard_error": 0.093, "cells": 127, "mean_from_the_stack_with_no_layer": -1.183}, "r2SCAN": {"vacuum_step_hafnia_less_silica_eV": -2.174, "slab_gap_eV": 1.543, "highest_filled_state_shares": {"Si": 0.06, "O": 0.94, "Hf": 0.0, "Te": 0.0, "Cs": 0.0}, "lowest_empty_state_shares": {"Si": 0.0, "O": 0.41, "Hf": 0.05, "Te": 0.51, "Cs": 0.03}, "threshold_shift_V": 0.778, "largest_force_left_eV_per_angstrom": 0.32, "dopants": {"Cs": {"effective_coordination_number": 6.6, "oxygen_bond_angstrom": 3.177, "share_of_its_oxygens_on_Si": 0.69, "share_of_its_oxygens_on_Hf": 0.27}, "Te": {"effective_coordination_number": 3.25, "oxygen_bond_angstrom": 1.909, "share_of_its_oxygens_on_Si": 0.08, "share_of_its_oxygens_on_Hf": 0.77}}, "Si_O_Si_bridges": 46, "oxygens_on_one_Si": 4, "O_O_bonds": 0}, "structure_from_the_learned_potentials": {"cell_angstrom": [10.5, 10.5, 30.0], "elements": "Si O O Si O O O O O O O O O O Si O O O O Si O Si O Si O O O Si O O Si O Si Si O O O O O Si O O Si Si Si Si Si O O O O O O Si Si O O O Si Si Si Si O O O O O O Si Si O O O O Hf O O Hf Hf O O Hf O O O O O Hf Hf O O Hf Hf O O Hf O O O O O Hf O O O Hf Hf Hf O O Hf O O O Hf O O O O O O O O Hf O Hf Hf Hf Hf O O O O O O O O Hf Hf Hf Hf O O O O O Te O Te O Te Cs O Cs Te O Cs O O O Cs O", "tags": "100111110011010010000000101011011001100100010100000110010011110011111001221221222221111112221121211121212221121212221122112211212111221212221111111111111111111111", "positions_angstrom": [[4.49, 4.775, 9.441], [6.033, 1.217, 6.233], [3.886, 8.082, 8.549], [3.459, 5.652, 11.885], [0.296, 2.224, 11.202], [10.4, 7.346, 11.417], [10.418, 0.811, 8.974], [4.393, 6.013, 10.608], [4.447, 2.524, 7.96], [1.002, 2.716, 5.196], [3.799, 4.116, 12.383], [8.338, 2.505, 11.92], [8.086, 0.843, 7.919], [1.61, 8.007, 9.74], [3.244, 1.565, 8.489], [6.092, 9.52, 7.765], [1.861, 5.685, 11.611], [9.304, 9.105, 7.968], [6.905, 5.936, 5.962], [1.547, 9.244, 5.8], [5.449, 5.414, 8.212], [9.769, 4.477, 8.429], [0.288, 3.91, 7.329], [2.596, 6.413, 5.923], [6.623, 0.464, 12.367], [10.462, 9.365, 5.521], [6.018, 2.989, 12.909], [6.982, 0.121, 6.935], [6.384, 7.122, 18.041], [3.056, 4.226, 9.191], [2.14, 1.703, 5.811], [9.89, 4.682, 11.728], [3.398, 8.354, 13.231], [4.805, 9.402, 8.736], [7.857, 9.764, 5.867], [9.104, 3.45, 9.502], [2.081, 8.474, 12.342], [8.753, 5.523, 7.739], [1.642, 5.239, 5.325], [4.891, 3.069, 11.728], [5.622, 3.816, 6.06], [9.032, 7.354, 5.904], [8.516, 5.862, 6.175], [7.25, 1.882, 12.968], [4.952, 2.414, 6.409], [0.868, 1.029, 10.24], [9.152, 8.893, 6.333], [4.192, 6.049, 5.904], [2.104, 0.169, 5.259], [2.278, 7.878, 5.218], [9.487, 4.816, 5.314], [2.393, 1.436, 9.894], [0.749, 10.131, 11.12], [5.515, 5.344, 6.576], [2.284, 7.912, 8.3], [5.273, 9.688, 10.291], [2.138, 6.531, 7.478], [2.01, 1.713, 7.447], [9.022, 10.436, 8.93], [1.031, 8.541, 11.135], [0.375, 5.786, 10.994], [9.502, 3.2, 11.08], [3.814, 0.082, 8.327], [1.738, 9.137, 7.404], [0.14, 5.497, 9.43], [8.462, 9.974, 10.308], [3.844, 6.776, 13.063], [4.422, 1.476, 11.6], [5.217, 0.026, 11.688], [0.465, 4.179, 5.739], [3.65, 2.209, 5.462], [4.486, 9.478, 12.732], [7.303, 10.027, 24.737], [2.055, 3.016, 24.755], [7.824, 8.318, 17.564], [2.055, 10.02, 24.742], [4.498, 6.513, 24.804], [2.6, 8.363, 20.726], [5.927, 3.016, 23.263], [9.742, 3.02, 24.801], [7.302, 3.023, 24.731], [0.682, 10.021, 23.271], [9.744, 6.523, 24.794], [9.775, 5.026, 15.083], [9.185, 8.031, 18.978], [1.0, 9.729, 16.824], [3.468, 3.046, 20.978], [4.878, 3.059, 19.469], [7.464, 4.632, 20.693], [2.055, 6.523, 24.753], [4.498, 3.011, 24.798], [0.684, 3.022, 23.28], [2.401, 4.769, 20.69], [9.019, 10.305, 20.441], [10.068, 4.77, 22.985], [4.714, 10.286, 18.981], [2.091, 8.268, 22.791], [0.662, 1.356, 19.184], [6.118, 0.181, 20.38], [3.822, 4.776, 19.07], [7.339, 8.27, 22.786], [0.003, 6.544, 19.329], [10.066, 8.272, 22.979], [0.915, 6.45, 21.115], [2.094, 4.773, 22.798], [8.597, 8.271, 24.368], [3.347, 1.263, 24.376], [7.752, 1.198, 20.767], [3.487, 6.494, 20.912], [7.341, 4.778, 22.782], [2.225, 1.316, 20.634], [4.498, 10.013, 24.801], [8.79, 3.011, 21.008], [9.744, 10.021, 24.794], [8.594, 1.271, 24.365], [7.338, 1.271, 22.779], [6.296, 4.57, 19.06], [6.267, 6.306, 21.071], [10.066, 1.274, 22.981], [4.811, 1.264, 22.98], [3.515, 10.168, 20.734], [8.277, 1.984, 18.856], [4.816, 4.767, 22.988], [3.347, 8.263, 24.377], [6.185, 2.968, 21.07], [5.101, 6.407, 19.473], [8.594, 4.77, 24.368], [10.422, 9.907, 19.138], [5.929, 10.017, 23.268], [0.949, 3.085, 21.105], [1.317, 8.256, 19.145], [1.048, 10.0, 21.048], [2.091, 1.276, 22.791], [4.815, 8.264, 22.986], [0.109, 6.363, 17.263], [7.304, 6.522, 24.747], [3.53, 1.485, 19.025], [0.685, 6.521, 23.276], [5.933, 6.517, 23.274], [3.35, 4.764, 24.381], [10.124, 3.155, 19.488], [8.277, 7.552, 15.752], [9.088, 5.151, 19.639], [1.095, 4.677, 19.047], [6.504, 9.922, 17.635], [0.465, 7.666, 14.612], [7.528, 1.105, 17.31], [3.728, 9.839, 17.162], [0.548, 4.693, 16.566], [4.238, 8.277, 19.306], [2.435, 8.591, 16.633], [4.318, 1.253, 15.072], [7.741, 1.719, 14.454], [7.483, 7.328, 10.037], [9.394, 6.82, 14.358], [5.763, 1.813, 18.0], [6.741, 4.562, 15.974], [5.434, 3.686, 10.34], [3.07, 8.849, 14.754], [9.859, 3.507, 17.352], [10.299, 0.31, 14.158], [8.98, 10.213, 17.551]]}, "structure_after_r2SCAN": {"cell_angstrom": [10.5, 10.5, 30.0], "elements": "Si O O Si O O O O O O O O O O Si O O O O Si O Si O Si O O O Si O O Si O Si Si O O O O O Si O O Si Si Si Si Si O O O O O O Si Si O O O Si Si Si Si O O O O O O Si Si O O O O Hf O O Hf Hf O O Hf O O O O O Hf Hf O O Hf Hf O O Hf O O O O O Hf O O O Hf Hf Hf O O Hf O O O Hf O O O O O O O O Hf O Hf Hf Hf Hf O O O O O O O O Hf Hf Hf Hf O O O O O Te O Te O Te Cs O Cs Te O Cs O O O Cs O", "tags": "100111110011010010000000101011011001100100010100000110010011110011111001221221222221111112221121211121212221121212221122112211212111221212221111111111111111111111", "positions_angstrom": [[4.523, 4.733, 9.44], [6.033, 1.217, 6.233], [3.886, 8.082, 8.549], [3.486, 5.6, 11.823], [0.304, 2.176, 11.181], [10.418, 7.293, 11.426], [10.432, 0.787, 8.952], [4.408, 5.997, 10.561], [4.447, 2.524, 7.96], [1.002, 2.716, 5.196], [3.868, 4.101, 12.382], [8.334, 2.444, 11.832], [8.086, 0.843, 7.919], [1.654, 7.977, 9.774], [3.244, 1.565, 8.489], [6.092, 9.52, 7.765], [1.864, 5.624, 11.642], [9.304, 9.105, 7.968], [6.905, 5.936, 5.962], [1.547, 9.244, 5.8], [5.449, 5.414, 8.212], [9.769, 4.477, 8.429], [0.288, 3.91, 7.329], [2.596, 6.413, 5.923], [6.604, 0.368, 12.342], [10.462, 9.365, 5.521], [6.073, 2.876, 12.922], [6.982, 0.121, 6.935], [7.363, 6.037, 18.086], [3.087, 4.156, 9.288], [2.14, 1.703, 5.811], [9.916, 4.611, 11.709], [3.416, 8.295, 13.182], [4.805, 9.402, 8.736], [7.857, 9.764, 5.867], [9.109, 3.425, 9.47], [1.988, 8.444, 12.468], [8.753, 5.523, 7.739], [1.642, 5.239, 5.325], [4.958, 3.049, 11.733], [5.622, 3.816, 6.06], [9.032, 7.354, 5.904], [8.516, 5.862, 6.175], [7.301, 1.763, 12.893], [4.952, 2.414, 6.409], [0.884, 0.987, 10.211], [9.152, 8.893, 6.333], [4.192, 6.049, 5.904], [2.104, 0.169, 5.259], [2.278, 7.878, 5.218], [9.487, 4.816, 5.314], [2.402, 1.411, 9.895], [0.794, 10.096, 11.108], [5.515, 5.344, 6.576], [2.284, 7.912, 8.3], [5.289, 9.662, 10.274], [2.138, 6.531, 7.478], [2.01, 1.713, 7.447], [9.023, 10.432, 8.923], [1.036, 8.5, 11.158], [0.388, 5.741, 10.985], [9.513, 3.149, 11.029], [3.814, 0.082, 8.327], [1.738, 9.137, 7.404], [0.145, 5.487, 9.424], [8.494, 9.989, 10.315], [3.889, 6.76, 12.945], [4.45, 1.48, 11.533], [5.188, 0.018, 11.643], [0.465, 4.179, 5.739], [3.65, 2.209, 5.462], [4.389, 9.496, 12.653], [8.286, 8.89, 24.71], [3.038, 1.879, 24.728], [8.772, 7.24, 17.578], [3.038, 8.883, 24.715], [5.481, 5.376, 24.776], [3.586, 7.256, 20.7], [6.91, 1.879, 23.236], [10.725, 1.883, 24.774], [8.285, 1.886, 24.704], [1.665, 8.884, 23.244], [10.727, 5.386, 24.767], [11.103, 4.003, 15.103], [10.145, 6.925, 18.972], [1.813, 8.804, 17.143], [4.443, 1.937, 20.977], [5.832, 1.942, 19.473], [8.43, 3.511, 20.671], [3.038, 5.386, 24.726], [5.481, 1.874, 24.771], [1.667, 1.885, 23.253], [3.368, 3.656, 20.67], [9.983, 9.219, 20.461], [11.05, 3.634, 22.958], [5.637, 9.175, 18.904], [3.074, 7.131, 22.764], [1.609, 0.253, 19.203], [7.082, -0.924, 20.271], [4.77, 3.655, 19.044], [8.322, 7.133, 22.759], [0.946, 5.446, 19.326], [11.049, 7.135, 22.952], [1.871, 5.258, 21.096], [3.077, 3.636, 22.771], [9.58, 7.134, 24.341], [4.33, 0.126, 24.349], [8.701, 0.084, 20.731], [4.462, 5.378, 20.902], [8.324, 3.641, 22.755], [3.185, 0.21, 20.612], [5.481, 8.876, 24.774], [9.757, 1.883, 20.967], [10.727, 8.884, 24.767], [9.577, 0.134, 24.338], [8.321, 0.134, 22.752], [7.244, 3.454, 19.06], [7.239, 5.189, 21.05], [11.049, 0.137, 22.954], [5.794, 0.127, 22.952], [4.485, 9.069, 20.684], [9.179, 0.913, 18.793], [5.799, 3.63, 22.961], [4.33, 7.126, 24.35], [7.155, 1.848, 21.054], [6.055, 5.298, 19.464], [9.577, 3.634, 24.341], [11.398, 8.776, 19.143], [6.911, 8.88, 23.241], [1.915, 1.995, 21.068], [2.266, 7.11, 19.188], [2.03, 8.883, 21.031], [3.074, 0.139, 22.764], [5.798, 7.128, 22.958], [1.206, 5.266, 17.299], [8.287, 5.385, 24.72], [4.47, 0.407, 19.002], [1.668, 5.384, 23.249], [6.916, 5.38, 23.246], [4.333, 3.627, 24.354], [11.074, 2.02, 19.45], [9.375, 6.378, 15.861], [10.043, 4.028, 19.598], [2.068, 3.545, 18.98], [7.386, 8.81, 17.523], [1.588, 6.738, 14.935], [8.422, -0.012, 17.282], [4.581, 8.858, 17.126], [1.734, 3.587, 16.714], [5.179, 7.164, 19.26], [3.184, 7.774, 16.478], [4.958, 0.709, 15.335], [7.918, 1.511, 14.322], [7.495, 7.333, 10.088], [10.614, 5.808, 14.512], [6.699, 0.686, 17.969], [7.988, 3.602, 16.232], [5.515, 3.693, 10.357], [3.355, 8.692, 14.765], [10.944, 2.381, 17.293], [10.633, 0.538, 13.948], [9.812, 9.134, 17.642]]}, "run_times": ["melt and quench of 2 cells with the learned potential PET-MAD, 64 runs (162 atoms): 2,031 to 5,428 s each on 4 vCPUs (AMD EPYC, Intel Xeon).", "r²SCAN relaxation, 127 runs (162 atoms): 138 to 1,164 s each on 16 vCPUs (AMD EPYC, Intel Xeon).", "HSE06 single point, 4 runs (162 atoms): 661 to 1,314 s each on 16 vCPUs (AMD EPYC, Intel Xeon)."]}